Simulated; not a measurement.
{"formula": "In4Ga5Sn2", "space_group": "P2/m", "property": "Bader charges", "method": {"name": "r²SCAN, with Bader's analysis of the density", "program": "our DFT code", "known_error": "In our tests on over 100 crystals, our DFT code's and VASP's mean charges of an element differed by 0.01 e in the median, and by about 0.3 e at most, in perchlorates, where our DFT code's match a calculation with all the electrons."}, "notes": ["Sites are numbered by element in the order of the structure's list, and are given only where an element's atoms differ by 0.05 e or more.", "A Bader charge is not an oxidation state: in a salt it's usually smaller, and in an alloy it also counts how the atoms share the space.", "Our own script averages the atoms' charges, and gives any maximum of the density on a bond between two like atoms of a non-metal or metalloid to those atoms.", "Electrons between the atoms, as in an electride, count as an atom's unless the density has a maximum there.", "The values leave out spin–orbit coupling.", "The remaining notes are on the crystal's structure and ground state.", "r²SCAN puts grey tin, the reference for Sn, about 0.1 eV per atom too far below white tin, the metal (against the real difference in Mehl et al., arXiv:2010.07168). So a metal's formation energy can be about 0.1 eV too high for each Sn atom, as our fit to measured intermetallics also finds, with a wide scatter. That changes its energy above the hull only where elemental Sn is a competing phase."], "values": {"mean_charges_e": {"In": 0.18, "Ga": -0.13, "Sn": -0.04}, "charges_of_unlike_sites_e": {"In1": 0.22, "In2": 0.14}, "mean_basin_volumes_Å3": {"In": 25.0, "Ga": 20.7, "Sn": 29.4}}, "structure": {"cell": {"a": 6.811, "b": 4.272, "c": 9.246, "beta": 102.7}, "sites": [["In", "2m", 0.2306, 0, 0.8808], ["In", "2m", 0.3587, 0, 0.3434], ["Ga", "1b", 0, 0.5, 0], ["Ga", "2n", 0.077, 0.5, 0.2894], ["Ga", "2n", 0.405, 0.5, 0.1129], ["Sn", "2n", 0.2837, 0.5, 0.6144]], "relaxed_in": "r²SCAN", "starting_structure": "a calculated one from the Alexandria database"}, "ground_state": {"method": "r²SCAN", "program": "our DFT code", "energy_above_hull_meV_per_atom": 108, "magnetic_order": "none"}, "run_times": {"this_property": ["Our DFT code, r²SCAN single point with Bader charges (11 atoms, 320 k-points): 15 s on 16 vCPUs (AMD EPYC)."]}}